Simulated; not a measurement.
{"formula": "InF4", "space_group": "C2/m", "property": "orbital make-up of the electronic states", "method": {"name": "r²SCAN+rVV10, with Löwdin's projections of the states", "program": "our DFT code", "known_error": "In our tests on 61 crystals, our DFT code and VASP agreed within 0.05 eV on a centre and 1 point on a share nine times in ten, but another choice of orbitals often changes a share by 10 to 60% of itself, and typically moves a centre by 0.1 eV, or by 0.3 for an early metal's d and 0.7 for a metal's p."}, "notes": ["Our DFT code projects the states on free atoms' orbitals, made orthogonal by Löwdin's method, and our own script averages over energy, so counts and shares are approximate.", "A shell's centre is the mean energy of the middle 80% of its filled states, over all its element's atoms, and its marks are the means around their 10% and 90% points. Its count includes its share of the bonds, so a formally empty shell has one too.", "What a shell has below the lowest energy that is counted, as in the 2s bands of N, O and F, is left out, so its count can be short.", "Energies are from the valence-band top, and states are counted down to −12 eV, or −17 for In 5s. A shell may have gaps between its marks, so its centre is a mean and needn't be a level. Weight in a distant band can pull a mark far out, and the centre too.", "The shares of the highest filled and the lowest empty state are means over any states that are degenerate with them. Those within 0.3 eV can differ, since a flatter band nearby can outweigh that state.", "The rest of the states lies in shells that aren't named, such as most elements' outer s, or in no orbital, as between the atoms.", "These states are calculated without spin–orbit coupling, which would split In 5p.", "The remaining notes are on the crystal's structure and ground state.", "The gap of a halide in r²SCAN+rVV10 is typically 25 to 35% too narrow, by our tests."], "structure": {"cell": {"a": 5.741, "b": 10.033, "c": 5.496, "beta": 99.31}, "sites": [["In", "4g", 0, 0.1667, 0], ["F", "4i", 0.0824, 0, 0.7996], ["F", "4i", 0.3978, 0, 0.5551], ["F", "8j", 0.1675, 0.2995, 0.7914]], "relaxed_in": "r²SCAN+rVV10", "starting_structure": "a calculated one from the Open Quantum Materials Database"}, "values": {"filled_shells": {"In 5s": {"electrons_per_atom": 0.4, "centre_eV": -4.36, "lower_mark_eV": -4.9, "upper_mark_eV": -3.7}, "In 5p": {"electrons_per_atom": 0.5, "centre_eV": -2.77, "lower_mark_eV": -3.5, "upper_mark_eV": -1.8}, "F 2p": {"electrons_per_atom": 5.4, "centre_eV": -1.99, "lower_mark_eV": -4.5, "upper_mark_eV": -0.5}}, "shares_within_0.3_eV_of_the_valence_band_top_percent": {"F 2p": 100}, "shares_within_0.3_eV_of_the_conduction_band_bottom_percent": {"F 2p": 90, "In 5s": 3, "In 5p": 1, "the rest": 6}, "shares_of_the_highest_filled_state_percent": {"F 2p": 100}, "shares_of_the_lowest_empty_state_percent": {"F 2p": 76, "In 5s": 15, "In 5p": 2, "the rest": 7}}, "ground_state": {"method": "r²SCAN+rVV10", "program": "our DFT code", "energy_above_hull_meV_per_atom": 114, "magnetic_order": "none"}, "run_times": {"this_property": ["Our DFT code, r²SCAN+rVV10 single point with density of states (10 atoms, 5×5×5 k-mesh, 1,210-point k-mesh for the density of states): 16 s on 16 vCPUs (AMD EPYC)."]}}